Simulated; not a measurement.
{"formula": "FrCdAuS2", "space_group": "Cmme", "property": "spin–orbit splittings at the band edges", "method": {"name": "r²SCAN with spin–orbit coupling", "program": "dft", "known_error": "In our tests on 11 semiconductors with no atom heavier than tellurium, r²SCAN's split-off energies were typically 5% under the measured ones (in Carrier and Wei, arXiv:cond-mat/0403409), while its gaps are usually too narrow, and its spin splittings have had only one test against measurement (Sakano et al., arXiv:1205.3005)."}, "notes": ["The bands, and so the gap, were made self-consistent with spin–orbit coupling, with no atom moved.", "The crystal has an inversion, which with time reversal keeps every level twofold, so no band's spins are split.", "Coordinates of k are in the reciprocal axes of the conventional cell.", "The remaining notes are on the crystal's structure and ground state.", "Nearly all the compounds of Fr from which the hull is built are copies of like elements' compounds, so a missing competing phase is likelier than usual.", "The gap in r²SCAN+rVV10 is typically 20 to 30% too narrow, by our tests."], "structure": {"cell": {"a": 6.554, "b": 14.042, "c": 6.149}, "sites": [["Fr", "4g", 0, 0.25, 0.271], ["Cd", "4a", 0.25, 0, 0], ["Au", "4d", 0, 0, 0.5], ["S", "8m", 0, 0.1076, 0.7869]], "relaxed_in": "r²SCAN+rVV10", "starting_structure": "a guess, made by putting other elements into another crystal's structure, with its cell estimated from like compounds, by learned potentials and a fit to DFT's volumes"}, "values": {"r²SCAN_gap_without_the_coupling_eV": 2.47, "r²SCAN_gap_with_the_coupling_eV": 2.37, "valence_top_at": "zone-boundary point k = (0, 0, 0.5)", "conduction_bottom_at": "near k = (0, 0, 0.07)", "valence_spin_splitting_meV": 0, "valence_spin_splitting_coefficient_α_eV_Å": 0, "conduction_spin_splitting_meV": 0, "conduction_spin_splitting_coefficient_α_eV_Å": 0}, "ground_state": {"method": "r²SCAN+rVV10", "program": "dft", "energy_above_hull_meV_per_atom": 0, "magnetic_order": "none"}, "notes_on_the_results": {"notes": ["Without the coupling, neither edge is a threefold level that lies clear of the other bands, so no split-off energy is given."]}, "run_times": {"this_property": ["r²SCAN single point, 2 runs (10 atoms): 16 s (36 k-points) and 40 s (144 k-points) on 4 vCPUs (Intel Xeon).", "r²SCAN single point with band energies, 3 runs (10 atoms, 36 k-points): from 19 s (bands at 14 k-points) to 34 s (bands at 64 k-points) on 4 vCPUs (Intel Xeon), summing to 75 s.", "r²SCAN+SOC single point with band energies (10 atoms, 36 k-points, with a search for the band edges over many further k-points): 2.6 min on 16 vCPUs (AMD EPYC).", "Together these used 50 vCPU-minutes."]}}